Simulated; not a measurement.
{"formula": "USbTe", "space_group": "P4/nmm", "property": "surface energy and work function", "of": {"face": "(1 0 0)", "termination": "USbTe, with USbTe at 2.16 Å beneath it as cut"}, "method": {"name": "r²SCAN+rVV10 on a slab", "program": "dft", "known_error": "In our r²SCAN tests on four faces of Fe and Ni, work functions were 0.25 to 1.0 eV too low, and Fe's mean surface energy matched measurement; other magnets' are untested."}, "notes": ["The slab was started in the crystal's magnetic order, and no other was tried at the face.", "Its f electrons can settle in other orbitals than the crystal's, which isn't checked directly. In our tests that moved a metal's surface energy by about 0.1 J/m², and made an oxide's far too high.", "The surface stress is rough: in our test on one face of a metal, it went from 0.8 to 1.9 N/m with the mesh and the thickness.", "The moments are sizes, for each element's outermost atoms, however deep those lie. Each is within a sphere whose radius is about 0.4 of its atom's shortest bond, so a change in that bond at the face changes the value by that alone.", "The cut breaks 10.0 U–Te (3.20 Å), 5.0 Sb–Sb (3.05 Å) and 5.0 U–Sb (3.30 Å) bonds per nm², for the two new faces together.", "The slab is bare and stoichiometric. A learned potential (PET-OMat) chose its cut and starting positions, from which r²SCAN+rVV10 relaxed it. A reconstruction may have been missed, and no other thickness was tried.", "The values leave out spin–orbit coupling.", "The remaining notes are on the crystal's structure and ground state.", "A partly filled 5f shell has several states in r²SCAN, and a calculation can end in one that is up to 0.1 eV per atom above the lowest, with another gap and another ranking of the magnetic orders. In our tests, r²SCAN's volumes for metals with moments on uranium ran from 4% too small to 7% too large.", "DFT can miss strong correlation in the 5f bands of uranium, so the real states at the Fermi level may be quite different.", "r²SCAN+rVV10 can give a metal moments that are too large, or that the real one lacks, and can choose the wrong order."], "caution": "The crystal's structure or ground state is in some doubt; see the notes after the results.", "values": {"surface_energy_J_per_m2": 1.06, "work_function_eV": 4.22, "tensile_surface_stress_averaged_over_directions_N_per_m": 0.9, "outer_atoms_move_out_from_slab_middle_A": {"U": -0.33, "Sb": 0.05, "Te": 0.13}, "moment_within_spheres_of_topmost_atoms_μB": {"U": 2.67}, "their_moment_within_spheres_in_the_crystal_μB": {"U": 2.6}}, "structure": {"origin_choice": 2, "cell": {"a": 4.32, "c": 9.262}, "sites": [["U", "2c", 0.25, 0.25, 0.27], ["Sb", "2a", 0.75, 0.25, 0], ["Te", "2c", 0.25, 0.25, 0.6273]], "relaxed_in": "r²SCAN+rVV10", "starting_structure": "a measured one from the Crystallography Open Database", "slab": {"atoms": 18, "thickness_A": 13.0, "surface_cell": {"a": 4.32, "b": 9.26, "gamma": 90.0}}}, "ground_state": {"method": "r²SCAN+rVV10", "program": "dft", "energy_above_hull_meV_per_atom": 0, "magnetic_order": "ferromagnetic", "kind_of_order_is_decided_in_this_method": false}, "notes_on_the_results": {"notes": ["Another cut of this face gives 1.12 J/m².", "The remaining notes are on the crystal's structure and ground state.", "Only estimates put some other structures of this formula higher, so one may still be lower. They rest partly on a stored DFT result in the DFT code's r²SCAN, shifted by a fit to the scale of the DFT code's r²SCAN+rVV10, and partly on a structure that a learned potential relaxed, and DFT didn't.", "The ground state's moments on uranium are the spins alone, without the orbital moments that spin–orbit coupling brings. The real moments on uranium, and their order, may be quite different, and in many such metals they vanish.", "The magnetic order is undecided, since the lowest states are too close to rank with confidence."]}, "run_times": {"this_property": ["The learned potential PET-OMat, first guess at the structure, which DFT may not use (6 atoms): 9 s on 4 vCPUs (Intel Xeon).", "The learned potential PET-OMat, screening and relaxations of candidate slabs, 3 runs (at most 96 atoms): from 26 s (1 face) to 54 s (12 faces) on 16 vCPUs, summing to 1.9 min.", "r²SCAN+rVV10 relaxation in a fixed cell, 3 runs (spin-polarised, cell with vacuum): from 2.0 min (12 atoms, 81 k-points, 4 steps) to 21 min (18 atoms, 36 k-points, 5 steps) on 16 vCPUs (Intel Xeon), summing to 35 min.", "r²SCAN+rVV10 relaxation in a fixed cell (36 atoms, 18 k-points, spin-polarised, cell with vacuum, 5 steps): 2.8 h on 32 vCPUs (Intel Xeon).", "r²SCAN+rVV10 single point, 7 runs (spin-polarised): from 44 s (6 atoms, 1,170 k-points) to 31 min (18 atoms, 78 k-points, cell with vacuum) on 16 vCPUs, summing to 46 min.", "r²SCAN+rVV10 single point (36 atoms, 39 k-points, spin-polarised, cell with vacuum): 1.8 h on 32 vCPUs (Intel Xeon).", "r²SCAN+rVV10 relaxation in a fixed cell, with its SCF unconverged (36 atoms, 18 k-points, spin-polarised, cell with vacuum): 56 min on 16 vCPUs (Intel Xeon).", "r²SCAN+rVV10 single point, with its SCF unconverged (36 atoms, 39 k-points, spin-polarised, cell with vacuum): 77 min on 16 vCPUs (Intel Xeon).", "Together these used 207 vCPU-hours.", "These runs were for 4 cuts of its faces together."]}}